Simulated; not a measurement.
{"formula": "LiCuTe", "space_group": "P4/nmm", "property": "orbital make-up of the electronic states", "method": {"name": "r²SCAN, with Löwdin's projections of the states", "program": "our DFT code", "known_error": "In our tests on 61 crystals, our DFT code and VASP agreed within 0.05 eV on a centre and 1 point on a share nine times in ten, but another choice of orbitals often changes a share by 10 to 60% of itself, and typically moves a centre by 0.1 eV, or by 0.3 for an early metal's d and 0.7 for a metal's p."}, "notes": ["Our DFT code projects the states on free atoms' orbitals, made orthogonal by Löwdin's method, and our own script averages over energy, so counts and shares are approximate.", "A shell's centre is the mean energy of the middle 80% of its filled states, over all its element's atoms, and its marks are the means around their 10% and 90% points. Its count includes its share of the bonds, so a formally empty shell has one too.", "Energies are from the valence-band top, and states are counted down to −12 eV, or −17 for Te 5s and Te 5p. A shell may have gaps between its marks, so its centre is a mean and needn't be a level. Weight in a distant band can pull a mark far out, and the centre too.", "The shares of the highest filled and the lowest empty state are means over any states that are degenerate with them. Those within 0.3 eV can differ, since a flatter band nearby can outweigh that state.", "These states are calculated without spin–orbit coupling, which would split Te 5p.", "The remaining notes are on the crystal's structure and ground state.", "r²SCAN puts Cu's and Ag's filled d levels too high, so such a compound's gap is typically 0.6 to 1.1 eV too narrow, and can close.", "With spin–orbit coupling a gap in r²SCAN is usually too narrow, so it needn't be nearer the real one than the gap without."], "caution": "Some of these results are doubtful; see the notes after them.", "values": {"filled_shells": {"Cu 3d": {"electrons_per_atom": 9.9, "centre_eV": -2.81, "lower_mark_eV": -4.0, "upper_mark_eV": -1.6}, "Te 5s": {"electrons_per_atom": 1.8, "centre_eV": -12.0, "lower_mark_eV": -12.5, "upper_mark_eV": -8.6}, "Te 5p": {"electrons_per_atom": 5.0, "centre_eV": -3.53, "lower_mark_eV": -5.7, "upper_mark_eV": -0.9}}, "shares_within_0.3_eV_of_the_valence_band_top_percent": {"Te 5p": 67, "Cu 3d": 29, "Te 5s": 1, "the rest": 3}, "shares_within_0.3_eV_of_the_conduction_band_bottom_percent": {"Te 5p": 13, "Te 5s": 7, "Cu 3d": 3, "the rest": 78}, "shares_of_the_highest_filled_state_percent": {"Te 5p": 70, "Cu 3d": 28, "the rest": 1}, "shares_of_the_lowest_empty_state_percent": {"Te 5s": 11, "Te 5p": 9, "Cu 3d": 3, "the rest": 78}}, "structure": {"origin_choice": 2, "cell": {"a": 4.18, "c": 6.571}, "sites": [["Li", "2c", 0.25, 0.25, 0.3069], ["Cu", "2a", 0.75, 0.25, 0], ["Te", "2c", 0.25, 0.25, 0.7474]], "relaxed_in": "r²SCAN", "starting_structure": "a guess, made by putting other elements into another crystal's structure, and relaxing or resizing it with learned potentials"}, "ground_state": {"method": "r²SCAN", "program": "our DFT code", "energy_above_hull_meV_per_atom": 39, "magnetic_order": "none"}, "notes_on_the_results": {"notes": ["The rest of the states lies in shells that aren't named, such as most elements' outer s, or in no orbital, as between the atoms. At the conduction-band bottom it is so large that the named shells are a poor description. Most metals' empty p shells aren't projected on, so their neighbours' counts and shares take in part of that weight.", "The remaining notes are on the crystal's structure and ground state.", "Another structure of this formula, one from OQMD in space group F-43m, lies 23 meV per atom below the crystal."]}, "run_times": {"this_property": ["Our DFT code, r²SCAN single point with density of states (6 atoms, 144 k-points, 1,521-point k-mesh for the density of states): 28 s on 4 vCPUs (Intel Xeon)."]}}